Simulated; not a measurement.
{"formula": "La12Zn5In", "space_group": "Immm", "property": "plasma frequency and Fermi velocity", "method": {"name": "r²SCAN", "program": "The DFT code and BoltzTraP2 26.3.1", "known_error": "In our tests on 28 metals, its plasma frequencies missed the measured ones by 13% in the median and were mostly too high, most of all in the magnets Fe and FeSn, at 1.7 and 2.6 times the measured."}, "notes": ["BoltzTraP2 interpolated the bands from 1166 irreducible k-points. The sums over the Fermi surface are at 300 K, without spin–orbit coupling. The plasma frequency is Drude's, unscreened. All electrons are taken to have one mean free path λ, which isn't calculated. Correlations that make electrons heavier are left out."], "structure": {"cell": {"a": 9.582, "b": 10.068, "c": 11.655}, "sites": [["La", "8l", 0, 0.2, 0.213], ["La", "8m", 0.2802, 0, 0.3191], ["La", "8n", 0.2872, 0.1876, 0], ["Zn", "2a", 0, 0, 0], ["Zn", "4g", 0, 0.3716, 0], ["Zn", "4j", 0.5, 0, 0.1241], ["In", "2c", 0.5, 0.5, 0]], "relaxed_in": "r²SCAN", "starting_structure": "a calculated one from the Alexandria database"}, "values": {"plasma_frequency_eV": 1.62, "rms_fermi_velocity_1e5_m_per_s": 1.77, "resistivity_times_mean_free_path_1e-16_ohm_m2": 36.4, "lowest_plasma_frequency_eV": 1.47, "highest_plasma_frequency_eV": 1.76, "resistivity_times_mean_free_path_along_best_axis_1e-16_ohm_m2": 31.6, "resistivity_times_mean_free_path_along_worst_axis_1e-16_ohm_m2": 43.2}, "ground_state": {"method": "r²SCAN", "program": "dft", "energy_above_hull_meV_per_atom": 47, "magnetic_order": "none"}, "notes_on_the_results": {"notes": ["The plasma frequency is 1.76 eV along a, 1.61 along b and 1.47 along c, with a root mean square of 1.62. On their own k-mesh, these sums have 1.00 states per eV and atom at the Fermi level.", "The resistivity times λ is 31.6 × 10⁻¹⁶ Ω m² along a, 36.3 along b and 43.2 along c, with a harmonic mean of 36.4."]}, "run_times": {"this_property": ["r²SCAN single point with band energies, 9 runs (18 atoms, 96 k-points): from 24 s (bands at 27 k-points) to 5.0 min (bands at 1,166 k-points) on 16 vCPUs, summing to 18 min.", "BoltzTraP2, band interpolation and Boltzmann transport, 5 runs (18 atoms, 14 bands): from 2 s (171 irreducible k-points) to 10 s (1,166 irreducible k-points) on 4 vCPUs (AMD EPYC), summing to 23 s.", "Together these used 4.8 vCPU-hours."]}}